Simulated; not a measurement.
{"formula": "In(TeO3)F", "space_group": "P2_1/c", "property": "vacancy", "of": {"defect": "In vacancy", "charge": 0}, "method": {"name": "r²SCAN+rVV10 supercell, relaxed in a fixed cell", "program": "dft", "known_error": "In 25 pure metals the vacancy's energy was 0.3 eV from the measured one on average and up to 1.1 eV off, and five vacancies other than O's in compounds with a gap were 0.2 to 1.1 eV too low; no alloy or metallic compound was checked, and of magnetic compounds only two oxides, whose O vacancies were 0.3 and 0.9 eV too high."}, "notes": ["It is in a supercell of 96 atoms that repeats every 11.2 Å.", "In the compound the chemical potential of In is at most its element's, and wherever it is lower, the vacancy costs less by as much.", "Only the neutral defect was calculated, though in a crystal with a gap a charged one may cost less.", "The values leave out spin–orbit coupling.", "The remaining notes are on the crystal's structure and ground state.", "The gap in r²SCAN+rVV10 is typically 20 to 30% too narrow, by our tests."], "caution": "Some of these results are doubtful; see the notes after them.", "values": {"formation_energy_with_its_atom_put_in_its_element_eV": 7.95, "the_same_with_no_atom_moved_eV": 10.86, "element_as": "fcc In (space group Fm-3m)", "change_of_net_moment_muB": 1.0}, "structure": {"cell": {"a": 8.135, "b": 5.359, "c": 7.87, "beta": 88.37}, "sites": [["In", "4e", 0.1379, 0.2276, 0.3238], ["Te", "4e", 0.2974, 0.706, 0.1359], ["O", "4e", 0.0988, 0.5994, 0.668], ["O", "4e", 0.161, 0.0766, 0.5695], ["O", "4e", 0.2707, 0.5656, 0.3576], ["F", "4e", 0.3777, 0.051, 0.2781]], "relaxed_in": "r²SCAN+rVV10", "starting_structure": "a measured one from the Crystallography Open Database"}, "ground_state": {"method": "r²SCAN+rVV10", "program": "dft", "energy_above_hull_meV_per_atom": 0, "magnetic_order": "none"}, "notes_on_the_results": {"notes": ["Relaxing moves the nearest atoms: 5 O by 0.08 to 1.43 Å outwards; 1 F by 0.29 Å outwards. The distances that shorten by 0.4 Å or more, to under 3.6 Å, are 1 O–Te from 2.52 to 1.79 Å, 1 O–Te from 2.52 to 1.98 Å, 1 In–O from 3.03 to 2.60 Å, 1 In–O from 3.37 to 2.93 Å, 1 F–Te from 3.75 to 3.33 Å, 2 O–O from 3.32 to 2.86 Å and 7 more, which may include new bonds. One further F atom moves by 0.7 Å.", "The crystal's gap in r²SCAN+rVV10 is 3.98 eV, and the vacancy leaves 1.0 empty states in it, about 1.3 eV above the valence band, and 2.0 empty states in it, about 3.0 eV above the valence band. Its filled levels lie up to about 0.3 eV above the valence band.", "Many real oxides, nitrides and halides trap a hole on one or two anions beside a cation's vacancy, and a functional without exact exchange tends to spread it. So such a vacancy's empty levels may lie much deeper in the gap, and nothing here shows that it is a shallow acceptor.", "A learned potential (PET-OMat) gave DFT its first guess, and found no other low minimum by pushing the atoms around this vacancy. From the undistorted crystal, DFT reached the same energy. Eight further starting structures for DFT had a new bond between two of the vacancy's anions, or one anion moved into the empty site. Those gave no clearly lower form. Also relaxed: the same site from a starting structure with an anion in the empty site, 0.53 eV higher (its largest move is O's 1.26 Å, its shortest new contact is O–O at 1.30 Å and its highest filled level lies about 0.5 eV above the valence band); the same site from a starting structure with bonded anions, 1.03 eV higher (its largest move is O's 1.66 Å and its shortest new contact is O–O at 1.34 Å); the same site from a starting structure with an anion in the empty site, 1.51 eV higher (its largest move is O's 1.33 Å and its shortest new contact is O–O at 1.45 Å); the same site from a starting structure with bonded anions, 1.56 eV higher; the same site from a starting structure with an anion in the empty site, 1.66 eV higher; the same site from a starting structure with bonded anions, 1.93 eV higher; the same site from a starting structure with bonded anions, 2.55 eV higher."]}, "run_times": {"this_property": ["The learned potential PET-OMat, relaxations of a supercell with a vacancy (95 atoms, 1 defect position): 94 s on 16 vCPUs (AMD EPYC).", "r²SCAN+rVV10 relaxation in a fixed cell, 21 runs (6 k-points): from 77 s (96 atoms, 7 steps) to 4.9 min (95 atoms, spin-polarised, 10 steps) on 16 vCPUs, summing to 56 min.", "r²SCAN+rVV10 single point, 23 runs: from 13 s (24 atoms, 64 k-points) to 2.5 min (95 atoms, 6 k-points, spin-polarised) on 16 vCPUs, summing to 32 min.", "r²SCAN+rVV10 single point (24 atoms, 24 k-points): 6 s on 4 vCPUs (AMD EPYC).", "Together these used 24 vCPU-hours.", "Its runs, timed or not, include those on the perfect crystal, but not any shared ones behind its element's energy."]}}